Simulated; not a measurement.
{"formula": "HfTaGa", "space_group": "Ima2", "property": "plasma frequency and Fermi velocity", "method": {"name": "r²SCAN", "program": "The DFT code and BoltzTraP2 26.3.1", "known_error": "In our tests on 28 metals, its plasma frequencies missed the measured ones by 13% in the median and were mostly too high, most of all in the magnets Fe and FeSn, at 1.7 and 2.6 times the measured."}, "notes": ["BoltzTraP2 interpolated the bands from 2197 irreducible k-points. The sums over the Fermi surface are at 300 K, without spin–orbit coupling. The plasma frequency is Drude's, unscreened. All electrons are taken to have one mean free path λ, which isn't calculated. Correlations that make electrons heavier are left out."], "structure": {"cell": {"a": 5.153, "b": 6.475, "c": 6.468}, "sites": [["Hf", "4b", 0.25, 0.153, 0], ["Ta", "4b", 0.25, 0.6559, 0.1908], ["Ga", "4a", 0, 0, 0.3511]], "relaxed_in": "r²SCAN", "starting_structure": "a calculated one from the Open Quantum Materials Database"}, "values": {"plasma_frequency_eV": 3.08, "rms_fermi_velocity_1e5_m_per_s": 4.46, "resistivity_times_mean_free_path_1e-16_ohm_m2": 24.5, "lowest_plasma_frequency_eV": 2.62, "highest_plasma_frequency_eV": 3.82, "resistivity_times_mean_free_path_along_best_axis_1e-16_ohm_m2": 16.0, "resistivity_times_mean_free_path_along_worst_axis_1e-16_ohm_m2": 34.7}, "ground_state": {"method": "r²SCAN", "program": "dft", "energy_above_hull_meV_per_atom": 49, "magnetic_order": "none"}, "notes_on_the_results": {"notes": ["The plasma frequency is 3.82 eV along a, 2.66 along c and 2.62 along b, with a root mean square of 3.08. On their own k-mesh, these sums have 0.33 states per eV and atom at the Fermi level.", "The resistivity times λ is 16.0 × 10⁻¹⁶ Ω m² along a, 32.1 along c and 34.7 along b, with a harmonic mean of 24.5."]}, "run_times": {"this_property": ["r²SCAN single point with band energies (6 atoms, 384 k-points, bands at 125 k-points): 30 s on 4 vCPUs (Intel Xeon).", "r²SCAN single point with band energies, 6 runs (6 atoms, 384 k-points): from 10 s (bands at 320 k-points) to 80 s (bands at 2,197 k-points) on 16 vCPUs (AMD EPYC), summing to 2.6 min.", "BoltzTraP2, band interpolation and Boltzmann transport, 4 runs (6 atoms): from 4 s (5 bands, 125 irreducible k-points) to 33 s (6 bands, 2,197 irreducible k-points) on 4 vCPUs (AMD EPYC), summing to 47 s.", "Together these used 46 vCPU-minutes."]}}